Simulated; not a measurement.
{"formula": "LiNiF4", "space_group": "C2/m", "property": "magnetic ordering temperature, exchange couplings and magnons", "method": {"name": "r²SCAN+U (U = 2.4 eV on Ni) fit to collinear orders' energies, with a classical Monte Carlo", "program": "The DFT code and UppASD 6.0.2", "known_error": "On oxides and fluorides with a U it was mostly too low, and came within a quarter of the measured ordering temperature for 7 of 9 in our first test but only 1 of 11 in a second, where it gave 0.1 to 2 times the measured one, and it was far too high for a ferromagnetic iodide."}, "notes": ["The couplings are from the energies of collinear orders, with the relaxed crystal held. 20 runs were made, in cells of up to 24 atoms. The k-meshes have 45 to 96 points.", "The magnons are from linear spin-wave theory without anisotropy.", "The Curie–Weiss temperature is much rougher than an ordering temperature, and can have the wrong sign where couplings compete.", "A coupling's neighbours are the number of such pairs that an atom of its first site has, on average.", "With the same couplings, quantum spins S would have mean-field and Curie–Weiss temperatures (S + 1)/S times as large as these classical ones.", "With a U the couplings and magnons may still be too strong. Classical spins order too low, which can hide that in the temperature.", "The remaining notes are on the crystal's structure and ground state.", "In our tests on five chlorides and bromides, the gap in r²SCAN with a U was up to 1.5 eV too narrow. We have tested no fluoride, whose gap may be several eV too narrow.", "r²SCAN+U can choose the wrong magnetic order, or give one to a crystal that really has none."], "values": {"neel_temperature_K": 8.1, "mean_field_temperature_K": 19, "curie_weiss_temperature_K": -15, "model_keeps_the_order": true, "magnon_bandwidth_meV": 11, "fastest_magnon_speed_km_per_s": 4.0, "slowest_magnon_speed_km_per_s": 0.84, "mean_spins_with_what_they_induce_μB": {"Ni": 1.0}, "chief_couplings": [{"pair": "Ni–Ni", "distance_Å": 2.98, "neighbours": 2, "spins": "opposed", "J_meV": -2.18}, {"pair": "Ni–Ni", "distance_Å": 4.51, "neighbours": 4, "spins": "opposed", "J_meV": 0.01}, {"pair": "Ni–Ni", "distance_Å": 5.32, "neighbours": 4, "spins": "parallel", "J_meV": -0.03}, {"pair": "Ni–Ni", "distance_Å": 5.5, "neighbours": 4, "spins": "parallel", "J_meV": 0.1}, {"pair": "Ni–Ni", "distance_Å": 5.96, "neighbours": 2, "spins": "parallel", "J_meV": -0.04}, {"pair": "Ni–Ni", "distance_Å": 6.14, "neighbours": 2, "spins": "parallel", "J_meV": 0.18}]}, "structure": {"cell": {"a": 6.612, "b": 6.144, "c": 2.981, "beta": 92.84}, "sites": [["Li", "2a", 0, 0, 0], ["Ni", "2d", 0, 0.5, 0.5], ["F", "4h", 0, 0.2098, 0.5], ["F", "4i", 0.3124, 0, 0.0219]], "relaxed_in": "r²SCAN+U (U = 2.4 eV on Ni)", "starting_structure": "a calculated one, made by putting other elements into a structure from the Materials Project or the Crystallography Open Database and relaxing it with the learned potential PET-OMat"}, "ground_state": {"method": "r²SCAN+U", "program": "dft", "energy_above_hull_meV_per_atom": 8, "magnetic_order": "antiferromagnetic"}, "notes_on_the_results": {"notes": ["They are fitted to E = −Σ J e·e over pairs of unit vectors, so a positive J favours parallel spins. There are 7 couplings, out to 6.6 Å, which take in those of longer bonds. Of the couplings, 1 is too small to tell from none, and taken as none. The fit misses the energies by 0.01 meV per spin, where those energies span 4.8 meV per spin.", "All of one atom's couplings add up to: Ni +4.88 meV. In such a sum each counts as positive where it favours this order. In the model, parallel spins lie 4.3 meV per spin above this order, with the structure held.", "In the model this order is stable against every small turn, so no spiral, canting or other order lies lower."]}, "run_times": {"this_property": ["r²SCAN+U single point, 12 runs (spin-polarised): from 14 s (12 atoms, 75 k-points) to 35 s (24 atoms, 45 k-points) on 4 vCPUs (Intel Xeon), summing to 4.4 min.", "r²SCAN+U single point, 8 runs (24 atoms, 48 k-points, spin-polarised): 6 to 18 s each on 16 vCPUs (Intel Xeon), summing to 1.9 min.", "UppASD, classical Heisenberg Monte Carlo temperature scan with the model's ground state and spin waves (2 spins and 18 couplings per cell, supercells of some thousands of spins): 17 s on 16 vCPUs (Intel Xeon).", "Together these used 52 vCPU-minutes."]}}